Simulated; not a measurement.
{"formula": "La3FeWO6S3", "space_group": "P6_3/m", "property": "altermagnetism and spin splitting", "method": {"name": "r²SCAN", "program": "dft", "known_error": "Its classing of a given order agreed with a second analysis for all 137 antiferromagnets in our tests, and r²SCAN overstated the largest splitting by 40% in the one metal that we set against photoemission (Yang et al., arXiv:2405.12575)."}, "notes": ["These values belong to the calculated collinear order, which may well not be the real one, and another order would have others.", "The remaining notes are on the crystal's structure and ground state.", "r²SCAN can choose the wrong magnetic order, or give one to a crystal that really has none."], "caution": "The crystal's structure or ground state is in some doubt; see the notes after the results.", "values": {"is_altermagnet": true, "largest_spin_moment_within_a_sphere_μB": 3.61, "wave_type": "g", "mean_splitting_in_the_top_1_eV_of_filled_states_eV": 0.008, "mean_splitting_in_the_bottom_1_eV_of_empty_states_eV": 0.006, "largest_splitting_in_those_filled_states_eV": 0.06, "is_clearly_below_other_sorts_of_order": false, "best_other_order_less_best_altermagnet_meV_per_magnetic_atom": null}, "structure": {"cell": {"a": 9.465, "c": 5.545}, "sites": [["La", "6h", 0.4082, 0.089, 0.25], ["Fe", "2b", 0, 0, 0], ["W", "2c", "1/3", "2/3", 0.25], ["O", "12i", 0.1633, 0.5285, 0.0262], ["S", "6h", 0.045, 0.8171, 0.25]], "relaxed_in": "r²SCAN", "starting_structure": "a calculated one from the Open Quantum Materials Database"}, "ground_state": {"method": "r²SCAN", "program": "dft", "energy_above_hull_meV_per_atom": 0, "magnetic_order": "antiferromagnetic"}, "notes_on_the_results": {"notes": ["In the calculated order, spins are opposed in all of the Fe–Fe pairs at 2.77 Å. The real crystal's pattern can be another.", "It is an altermagnet, of g-wave type. No translation or inversion takes one spin's atoms to the other's, but a sixfold screw rotation does. So the two spins' bands are split, with a sign that changes across four surfaces through Γ. Of the orders that were searched, the best that isn't an altermagnet came out no higher than it. That compares the best order of each sort on the structure and k-points of the search's rougher runs, and so leaves out what each gains by relaxing. The two oppose about the same shares of the near pairs of spins, so a list of orders by those shares may show them as one. An order that alternates from cell to cell is no altermagnet. For each of the 3 distinct ways to double the cell, the one that is most like this order was also run, with no atom moved from this order's own relaxed structure. The lowest of those, which alternates across the (100) planes, lies within 0.5 meV per Fe of it, which is too close to rank.", "The splittings leave out spin–orbit coupling, and are between each band and the same band of the other spin at its k-point. A mean splitting is over a mesh of 251 k-points that is skewed to keep off the planes where symmetry allows no splitting. The largest splitting found in the top 1 eV of the filled states is 0.060 eV, between −0.13 and −0.07 eV from the valence top, at a point near k = (0.35, 0.26, 0.4). Bands are paired in order of energy, which understates a splitting where they cross. Here k is in the reciprocal axes of the conventional cell.", "The remaining notes are on the crystal's structure and ground state.", "Without a U, the gap in r²SCAN of a compound with moments on an open d shell can be several times too narrow."]}, "run_times": {"this_property": ["r²SCAN single point with band energies (28 atoms, 112 k-points, bands at 125 k-points, spin-polarised): 63 s on 16 vCPUs (AMD EPYC).", "r²SCAN single point, 4 runs (spin-polarised): from 17 s (28 atoms, 96 k-points) to 67 s (56 atoms, 48 k-points) on 16 vCPUs (AMD EPYC), summing to 3.0 min.", "Together these used 66 vCPU-minutes."]}}